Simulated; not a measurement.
{"material": "amorphous Zr₅₇Ba₃₃Ti₁₀ oxide", "nominal_atomic_percent": {"Ba": 12.36, "O": 62.55, "Ti": 3.75, "Zr": 21.35}, "how_its_cells_were_made": "The learned potential PET-MAD-S 1.6 cooled 6 melts of about 100 atoms (starting temperature 3900 to 4400 K) at 86 to 98 K/ps, with its pressure corrected to DFT's, to 45% of their starting temperature, and then to 300 K in a few ps. VASP, in r²SCAN+rVV10 without spin, then relaxed each glass's atoms and volume at 0 K. Springs kept the hot anions from pairing. So fast a quench leaves more disorder than a real glass has, and the composition may really crystallise or unmix.", "cell": "Number 5 of 6. One cell's values scatter about the glass's.", "atoms_in_the_cell": {"Ba": 12, "O": 62, "Ti": 4, "Zr": 21}, "structure": {"method": "A learned potential's quench, last relaxed in r²SCAN+rVV10 by our DFT code.", "cubic_cell_side_angstrom": 11.545, "positions_angstrom": {"Ba": [[0.28, 10.61, 1.08], [2.12, 1.77, 10.39], [7.81, 3.55, 6.6], [4.61, 5.47, 9.23], [6.76, 8.1, 1.16], [1.75, 2.97, 4.03], [8.25, 0.22, 1.18], [6.75, 1.26, 9.52], [6.99, 10.4, 5.62], [3.27, 8.76, 10.73], [11.0, 9.54, 4.75], [10.73, 3.46, 8.51]], "O": [[11.5, 1.2, 8.07], [8.43, 8.12, 5.93], [2.31, 6.5, 2.08], [7.04, 4.7, 4.15], [3.05, 1.25, 7.78], [7.75, 9.74, 10.86], [11.03, 7.37, 3.49], [5.65, 0.44, 1.54], [6.4, 4.58, 11.1], [2.17, 10.22, 2.81], [3.59, 3.94, 0.31], [9.25, 3.22, 10.62], [2.81, 10.29, 6.48], [3.89, 6.11, 4.49], [3.34, 8.61, 4.61], [0.92, 5.32, 8.29], [7.8, 10.73, 8.19], [11.44, 10.2, 7.23], [3.57, 3.62, 6.09], [1.43, 0.53, 5.13], [5.68, 2.43, 5.32], [2.49, 6.29, 10.64], [0.85, 5.22, 5.28], [5.44, 3.1, 8.18], [5.07, 10.63, 9.68], [5.18, 6.17, 1.94], [8.18, 8.05, 8.76], [5.28, 9.11, 7.36], [9.84, 8.76, 1.03], [0.51, 8.69, 10.68], [6.75, 2.96, 2.04], [3.44, 1.06, 3.02], [8.77, 6.84, 11.31], [9.14, 4.77, 1.12], [8.7, 5.29, 8.64], [8.79, 1.72, 8.16], [5.59, 7.75, 10.15], [7.52, 0.72, 3.7], [10.26, 4.99, 3.3], [0.51, 4.26, 10.72], [11.16, 7.29, 6.31], [10.56, 7.48, 9.05], [4.35, 9.0, 1.62], [5.99, 8.02, 4.33], [4.96, 11.16, 4.23], [8.27, 6.92, 2.87], [10.12, 11.35, 3.08], [9.54, 2.25, 2.06], [1.47, 7.92, 8.41], [2.75, 11.28, 0.16], [5.42, 0.51, 7.17], [9.28, 2.77, 4.61], [1.96, 10.62, 8.95], [4.47, 3.54, 3.15], [11.42, 1.38, 11.5], [6.0, 6.0, 6.15], [0.88, 3.61, 1.73], [3.44, 6.66, 7.17], [9.42, 0.03, 5.78], [9.21, 5.65, 5.78], [0.05, 6.34, 0.49], [10.34, 10.32, 9.56]], "Ti": [[9.26, 0.97, 4.17], [4.54, 2.24, 6.92], [10.84, 6.0, 4.71], [0.52, 9.42, 8.93]], "Zr": [[4.11, 10.82, 7.95], [5.5, 1.56, 3.32], [5.0, 4.52, 4.88], [5.29, 4.3, 1.32], [1.47, 6.46, 6.86], [10.02, 6.72, 1.73], [8.56, 3.81, 2.93], [4.63, 7.66, 5.94], [6.6, 9.17, 9.22], [7.52, 6.75, 4.7], [10.76, 3.08, 0.58], [3.02, 10.8, 4.5], [3.77, 7.44, 2.9], [1.31, 0.19, 7.1], [9.51, 8.66, 10.53], [1.85, 5.05, 0.75], [8.3, 4.97, 10.68], [0.62, 6.51, 10.01], [9.32, 7.0, 7.47], [3.86, 11.03, 1.68], [9.63, 11.5, 7.89]]}}, "density": {"method": "The volume that VASP's r²SCAN+rVV10 gave after the learned potential's quench.", "known_error": "It was 4% from the measured density (root mean square) in 45 oxide glasses and dense films.", "g_per_cm3": 5.12}, "thermal_conductivity": {"method": "Calculated by the harmonic theory of Allen and Feldman, in r²SCAN+rVV10 without spin, by our plane-wave PAW DFT code. That relaxed the cell's atoms again at its volume, to 0.003 eV/Å, and found its force constants by perturbation theory, at 500 eV and Γ. They were interpolated to 4×4×4 wavevectors, with the long-ranged forces of the Born charges. A mode's diffusivity sums its couplings to the others by the heat flux, and we gave that sum's delta function a Gaussian's standard deviation of 1 meV, which is four spacings of the lower half of the modes. The modes have Bose–Einstein statistics, and the structure is frozen at every temperature. Anharmonicity, the long free paths of sound waves, any electrons' heat and a film's interfaces are left out.", "known_error": "It usually reads low, and it failed its check on films. For about 55 bulk oxide glasses at room temperature, it gave a median 0.8 of the measured value, and 0.65 to 1.1 for eight in ten. About a quarter of those were measured as diffusivities, which we multiplied by our own heat capacities. For 19 oxide and nitride films the median was 0.8 too, but that range was 0.5 to 1.6, and it predicted the changes between one laboratory's films no better than assuming none. In–Zn and In–Ga–Zn oxides read 0.45 to 0.75, and no oxide of Hf or Zr could be checked. Other temperatures are nearly unchecked, and the cold values can be much lower still, as Si₃N₄'s was at 100 K.", "at_300_k_w_per_m_k": 0.665, "along_x_y_and_z_at_300_k_w_per_m_k": [0.672, 0.635, 0.689], "by_temperature_w_per_m_k": {"100 K": 0.353, "150 K": 0.475, "200 K": 0.562, "250 K": 0.623, "300 K": 0.665, "400 K": 0.718, "500 K": 0.747, "600 K": 0.764}}, "dielectric_response": {"method": "Perturbation theory in r²SCAN+rVV10 by our DFT code, on a shifted 2×2×2 mesh, with the ions' part from the harmonic modes at Γ. One soft mode can dominate that part in a cell.", "known_error": "These weren't themselves checked against measurements. In 356 oxide cells both constants were a median 2% above those of a method in VASP, whose static constant erred by about 25% against measured oxides. That one was 1.6 to 1.8 times too high for five of nine films with much La or Zr, and only 0.4 to 0.6 of the four highest measured constants, those of Nb₂O₅, SrTa₂O₆, LaLuO₃ and a bismuth borate.", "electronic_dielectric_constant": 3.99, "static_dielectric_constant": 19.0, "mean_born_charges_e": {"Ba": 2.8, "O": -2.44, "Ti": 4.19, "Zr": 4.79}}, "run_times": ["r²SCAN+rVV10 relaxation, perturbation theory with a field and Allen–Feldman sums in our DFT code (99 atoms): 602 s on 16 vCPUs (AMD EPYC)."]}